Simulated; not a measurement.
{"material": "amorphous La₇₆Sc₂₄ oxide", "family": "amorphous high-κ oxides", "design": {"base": "La", "second": "Sc", "second_percent": 24, "third": null, "third_percent": 0, "fourth": null, "fourth_percent": 0, "nitrogen": 0}, "nominal_atomic_percent": {"La": 30.4, "O": 60.0, "Sc": 9.6}, "method": "One cell of this glass, which learned potentials quenched from the melt and DFT then relaxed. One cell's values scatter about the glass's. Springs kept the hot anions from pairing. So fast a quench leaves more disorder than a real glass has, and the composition may really crystallise or unmix. VASP then calculated the cells in r²SCAN+rVV10 at one k-point, without spin. A cell counts as relaxed if no force is over 0.15 eV/Å. A learned potential proposes how the ions follow a strain or a field, and directions in which it slides are pinned. That can leave one cell's modulus a fifth too high. The moduli are Voigt's averages, an upper bound. Neighbours are counted within 1.32 times the cation's usual distance to its three nearest anions, and their means are over the cations. The mean bond length averages each kind of bond's median. The formation energy is from the elements' crystals and molecules, whose runs had their own cutoff and k-meshes, with no correction. The electrons' responses are plain r²SCAN's. The spectrum is of independent electrons on a finer mesh, with the empty bands raised by HSE06's shift. Tauc's line is fitted where α is 30,000 to 200,000 per cm, and no gap is given where it ends well below the cells' lowest transitions. The index is at 633 nm, from ε∞ in a finite field, with that spectrum's dispersion.", "check_against_measurements": {"summary": "Against measurements on dense films and bulk glasses of oxides and oxynitrides, this method's mean error, and its root-mean-square error in a change, were: density 1% low and 5% (45 cases); Young's modulus 18% low and 21% (29 cases); index 1% high and 3% (34 cases); dielectric constant κ 3% low and 37% (76 cases); Tauc gap 13% low and 23% (31 cases, and 1 with no value). Over amorphous materials of all sorts, they were 1% high and 2% for 50 bond lengths, and 1% high and 13% for 53 coordination numbers. No formation energy or thermal conductivity was compared.", "properties": {"density": {"bar": "met", "least_change_taken_as_resolved": "12%"}, "Young's modulus": {"bar": "missed, with an error in a change of 21% (23% among films), against a bar of 11% and 64% for predicting no change", "least_change_taken_as_resolved": "26%"}, "refractive index": {"bar": "missed, with an error in a change of 4.1% among films, against a bar of 3.5% and 19% for predicting no change", "least_change_taken_as_resolved": "7%"}, "dielectric constant κ": {"bar": "missed, with an error in a change of 37% (45% among films), against a bar of 15% and 90% for predicting no change", "least_change_taken_as_resolved": "57%"}, "Tauc gap": {"bar": "missed, with an error in a change of 23%, against a bar of 9% and 39% for predicting no change", "least_change_taken_as_resolved": "26%"}, "mean bond length": {"bar": "missed, with an error in a change of 2.7% among films, against a bar of 2% and 22% for predicting no change", "least_change_taken_as_resolved": "4%"}, "mean coordination number": {"bar": "missed, with an error in a change of 13% (15% among films), against a bar of 10% and 69% for predicting no change", "least_change_taken_as_resolved": "17%"}}}, "known_limit": "In the comparison with measurements, five of nine films with much La or Zr had a calculated κ of 1.6 to 1.8 times the measured one, though two of LaLuO₃ had a third too little. So a rise in κ that comes from adding either may not be real.", "atoms_in_the_cell": {"La": 30, "O": 60, "Sc": 10}, "density_g_per_cm3": 5.923, "youngs_modulus_gpa": 91.955, "mean_coordination": 6.275, "mean_bond_length_angstrom": 2.375, "formation_energy_ev_per_atom": -3.707, "static_dielectric_constant": 28.789, "refractive_index": 2.109, "tauc_gap_ev": 5.11, "bulk_modulus_gpa": 93.901, "shear_modulus_gpa": 34.394, "electronic_dielectric_constant": 4.304, "hse06_gap_between_levels_at_gamma_ev": 4.96, "failures": [], "structure_from_the_learned_potential": {"cubic_cell_side_angstrom": 11.623, "positions_angstrom": {"La": [[0.693, 8.773, 5.627], [7.37, 6.41, 8.763], [8.887, 9.816, 8.12], [9.842, 4.539, 11.412], [10.437, 11.072, 2.689], [0.409, 7.075, 1.829], [3.498, 6.201, 7.839], [3.856, 0.328, 11.283], [1.393, 11.496, 8.306], [5.675, 3.784, 5.131], [2.618, 8.584, 10.773], [2.774, 0.451, 4.993], [2.473, 4.345, 10.998], [7.06, 6.032, 2.121], [10.899, 1.279, 5.551], [0.378, 3.538, 8.01], [9.009, 8.346, 0.094], [7.078, 0.317, 5.072], [7.582, 0.151, 0.246], [8.515, 3.685, 7.119], [9.882, 4.922, 4.253], [3.855, 2.39, 7.908], [11.357, 7.163, 8.911], [6.09, 3.551, 10.838], [1.859, 4.475, 4.835], [8.87, 8.679, 4.603], [4.988, 9.642, 7.708], [8.292, 2.521, 2.486], [5.771, 9.331, 2.494], [4.225, 2.783, 2.326]], "O": [[3.605, 4.969, 3.393], [1.573, 1.941, 6.661], [10.584, 9.181, 9.879], [2.273, 6.434, 0.391], [1.17, 11.501, 3.27], [2.155, 2.454, 3.651], [0.245, 5.617, 3.567], [2.025, 2.107, 9.491], [5.353, 7.162, 3.682], [7.968, 0.222, 2.647], [2.589, 7.758, 2.723], [9.104, 4.773, 2.055], [8.255, 0.088, 9.57], [10.972, 3.095, 9.973], [7.539, 5.622, 11.211], [6.313, 2.242, 6.864], [6.788, 9.678, 0.443], [7.507, 8.138, 6.973], [8.77, 2.264, 0.062], [5.722, 1.709, 0.747], [5.289, 1.382, 9.614], [3.779, 10.474, 1.568], [1.878, 10.787, 10.496], [4.3, 4.199, 9.408], [1.958, 8.272, 8.614], [2.958, 9.635, 4.527], [2.566, 2.006, 0.697], [11.195, 0.458, 9.834], [4.575, 9.846, 10.115], [6.407, 3.895, 2.885], [8.151, 8.139, 2.329], [3.672, 4.212, 6.425], [4.414, 4.579, 0.706], [3.581, 11.497, 7.327], [5.118, 7.327, 9.208], [11.038, 3.848, 5.921], [1.47, 5.365, 8.956], [10.756, 6.709, 11.397], [6.844, 11.031, 7.32], [9.607, 5.47, 8.519], [9.364, 11.078, 5.146], [7.691, 8.47, 9.774], [10.484, 8.34, 6.928], [0.393, 3.458, 0.763], [5.123, 7.534, 0.852], [0.894, 9.259, 0.934], [0.676, 10.988, 6.201], [9.664, 10.451, 0.607], [6.719, 9.663, 4.585], [0.084, 0.584, 0.881], [11.088, 8.813, 3.606], [4.947, 1.504, 4.376], [2.137, 6.779, 5.74], [8.286, 2.864, 4.899], [6.511, 5.4, 6.729], [8.082, 6.404, 4.531], [4.634, 7.777, 6.33], [7.801, 2.861, 9.147], [9.913, 1.848, 7.608], [10.641, 1.921, 3.257]], "Sc": [[9.537, 1.668, 9.655], [3.787, 6.288, 1.793], [3.533, 7.667, 4.582], [6.831, 1.097, 8.456], [0.823, 1.977, 2.222], [2.166, 9.865, 2.511], [11.478, 10.572, 11.209], [6.431, 7.123, 5.62], [0.642, 1.854, 11.035], [5.827, 8.447, 10.789]]}}, "structure_relaxed_by_dft": {"cubic_cell_side_angstrom": 11.606, "positions_angstrom": {"La": [[0.708, 8.718, 5.621], [7.332, 6.407, 8.75], [8.882, 9.815, 8.087], [9.813, 4.538, 11.324], [10.424, 11.043, 2.687], [0.394, 7.062, 1.815], [3.601, 6.11, 7.778], [3.891, 0.312, 11.298], [1.428, 11.276, 8.297], [5.707, 3.781, 5.133], [2.566, 8.599, 10.717], [2.755, 0.449, 4.981], [2.464, 4.361, 10.982], [7.051, 6.018, 2.11], [10.865, 1.26, 5.567], [0.461, 3.515, 7.998], [8.976, 8.336, 0.079], [7.06, 0.304, 5.065], [7.543, 0.156, 0.242], [8.542, 3.691, 7.128], [9.862, 4.884, 4.216], [3.88, 2.325, 7.91], [11.322, 7.161, 8.888], [6.088, 3.55, 10.839], [1.856, 4.471, 4.822], [8.882, 8.644, 4.603], [5.013, 9.622, 7.707], [8.299, 2.516, 2.47], [5.779, 9.312, 2.504], [4.216, 2.783, 2.34]], "O": [[3.578, 4.981, 3.392], [1.543, 1.915, 6.635], [10.555, 9.184, 9.848], [2.273, 6.457, 0.375], [1.174, 11.498, 3.215], [2.142, 2.455, 3.638], [0.227, 5.679, 3.63], [2.073, 2.125, 9.485], [5.337, 7.137, 3.669], [7.938, 0.218, 2.653], [2.562, 7.741, 2.727], [9.113, 4.777, 2.005], [8.265, 0.078, 9.584], [10.998, 3.068, 9.924], [7.513, 5.637, 11.189], [6.313, 2.258, 6.877], [6.768, 9.663, 0.438], [7.508, 8.129, 6.97], [8.761, 2.255, 0.05], [5.709, 1.719, 0.768], [5.349, 1.355, 9.616], [3.792, 10.432, 1.581], [1.868, 10.841, 10.584], [4.322, 4.182, 9.387], [1.844, 8.62, 8.535], [2.966, 9.623, 4.504], [2.557, 1.965, 0.721], [11.213, 0.435, 9.766], [4.536, 9.831, 10.123], [6.411, 3.892, 2.862], [8.157, 8.121, 2.334], [3.651, 4.141, 6.413], [4.398, 4.583, 0.713], [3.595, 11.466, 7.309], [5.067, 7.337, 9.197], [10.953, 3.847, 5.98], [1.52, 5.439, 8.912], [10.745, 6.702, 11.356], [6.858, 11.027, 7.317], [9.581, 5.5, 8.592], [9.326, 11.03, 5.166], [7.642, 8.474, 9.746], [10.462, 8.295, 6.9], [0.425, 3.459, 0.719], [5.129, 7.516, 0.867], [0.862, 9.249, 0.931], [0.654, 10.941, 6.161], [9.631, 10.43, 0.615], [6.709, 9.587, 4.617], [0.02, 0.599, 0.865], [11.085, 8.81, 3.586], [4.932, 1.499, 4.382], [2.171, 6.745, 5.763], [8.234, 2.841, 4.898], [6.396, 5.453, 6.742], [8.049, 6.334, 4.538], [4.632, 7.795, 6.312], [7.822, 2.906, 9.161], [9.794, 1.78, 7.591], [10.628, 1.947, 3.275]], "Sc": [[9.551, 1.646, 9.649], [3.777, 6.291, 1.788], [3.532, 7.65, 4.573], [6.88, 1.118, 8.445], [0.822, 1.972, 2.196], [2.163, 9.842, 2.502], [11.425, 10.562, 11.191], [6.428, 7.16, 5.593], [0.691, 1.805, 10.994], [5.798, 8.428, 10.789]]}}, "run_times": ["melt and quench on the learned potential PET-MAD-S 1.6 (with VASP's single points, to correct its pressure), 6 runs (100 atoms): 10,311 to 14,834 s each on 4 vCPUs (AMD EPYC).", "r²SCAN+rVV10 relaxation in VASP, 6 runs (100 atoms): 632 to 3,526 s each on 16 vCPUs (AMD EPYC, Intel Xeon).", "r²SCAN response to a field in VASP, 4 runs (100 atoms): 4,685 to 7,637 s each on 16 vCPUs (AMD EPYC).", "r²SCAN+rVV10 force constants in VASP, 4 runs (100 atoms): 1,072 to 3,645 s each on 16 vCPUs (AMD EPYC, Intel Xeon).", "r²SCAN+rVV10 elastic constants in VASP, 5 runs (100 atoms): 2,301 to 4,936 s each on 16 vCPUs (AMD EPYC, Intel Xeon).", "HSE06 levels in VASP, 4 runs (100 atoms): 422 to 668 s each on 16 vCPUs (AMD EPYC, Intel Xeon).", "r²SCAN optical spectrum in VASP, 4 runs (100 atoms): 1,412 to 2,537 s each on 16 vCPUs (AMD EPYC, Intel Xeon).", "r²SCAN+rVV10 elastic constants in VASP, with no result: 4,605 s on 16 vCPUs (AMD EPYC)."]}